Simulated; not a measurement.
{"formula": "ScMg8", "space_group": "I4/mmm", "property": "electric field gradients and quadrupole couplings", "method": {"name": "r²SCAN", "program": "dft", "known_error": "In our tests on 74 crystals, 83 quadrupole couplings of various elements lay typically 10% from the measured ones, and within 25% four times in five, though small ones can be far off."}, "notes": ["The gradients are for atoms at rest. Vzz is the tensor's principal value of largest size. A coupling is the size of eQVzz/h, for the isotope's tabulated quadrupole moment Q (Stone, IAEA, INDC(NDS)-0833, 2021). A site's number counts its element's sites in the structure's order."], "caution": "Some of these results are doubtful; see the notes after them.", "structure": {"cell": {"a": 9.393, "c": 4.642}, "sites": [["Sc", "2a", 0, 0, 0], ["Mg", "8h", 0.3323, 0.3323, 0], ["Mg", "8i", 0.3347, 0, 0]], "relaxed_in": "r²SCAN", "starting_structure": "a calculated one from the Alexandria database"}, "values": {"sites": {"Sc": {"Vzz_1e21_V_per_m2": 0.1, "asymmetry": 0.0, "Vzz_axis": "along c", "isotope": "45Sc", "quadrupole_coupling_size_MHz": 0.518, "highest_NQR_line_MHz": 0.111}, "Mg1": {"Vzz_1e21_V_per_m2": 0.48, "asymmetry": 0.65, "isotope": "25Mg", "quadrupole_coupling_size_MHz": 2.32, "highest_NQR_line_MHz": 0.651}, "Mg2": {"Vzz_1e21_V_per_m2": 0.53, "asymmetry": 0.86, "isotope": "25Mg", "quadrupole_coupling_size_MHz": 2.56, "highest_NQR_line_MHz": 0.692}}}, "ground_state": {"method": "r²SCAN", "program": "dft", "energy_above_hull_meV_per_atom": 10, "magnetic_order": "none"}, "notes_on_the_results": {"notes": ["At Mg1 and Mg2, a coarser mesh of k-points may change the gradient by up to a quarter, or by 0.04 × 10²¹ V/m² where it is small.", "Where the asymmetry is near 1, Vzz's sign and axis say little.", "The remaining notes are on the crystal's structure and ground state.", "The crystal's relaxation moved far from the starting structure."]}, "run_times": {"this_property": ["r²SCAN single point with electric field gradients (9 atoms, 2,187 k-points): 10 s on 16 vCPUs (AMD EPYC).", "r²SCAN single point with electric field gradients (9 atoms, 1,029 k-points): 19 s on 4 vCPUs (AMD EPYC).", "Together these used 3.9 vCPU-minutes."]}}